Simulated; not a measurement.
{"formula": "Co5Ni", "space_group": "C2/m", "property": "relaxed structure and formation energy", "method": {"name": "r²SCAN", "program": "dft", "known_error": "On magnetic metals in our tests, it missed measured formation enthalpies by 0.08 eV per atom and volumes by 2% on average. Its competing phases and elements may have used one too. Put on one zero, their energies agreed within 0.13 meV per atom in nine of ten, but about one magnetic run in fifty ended in another state."}, "notes": ["A learned potential took the relaxation's first steps, and DFT finished it. No distortion of lower symmetry was looked for, except any that an order of spins or orbitals brings, so the crystal may be unstable against one.", "The hull is built from a list of measured and predicted phases of these elements, in the same method. Most of those were relaxed by a learned potential and then loosely by DFT, which in a few left the potential's cell as it was.", "In our tests the cohesive energies of 22 transition metals missed by 0.4 eV per atom on average, and a compound carries its elements' errors in proportion.", "The states at the Fermi level are averaged over about 0.1 eV.", "A label such as Co1 counts that element's sites, in the structure's order.", "The formation energy is relative to ferromagnetic fcc Co (lower in r²SCAN than its usual form) and ferromagnetic fcc Ni.", "r²SCAN puts the magnetic metals Cr, Fe and Co too low in energy beside many of their compounds, so one that has been made can seem unstable, most of all where that element is among its competing phases. In our tests, the formation energies of CoSb, Co₂P, Zr₂Co, HfCo₂, FeGe, FeSi and Cr₃Si lay about 0.1 to 0.2 eV per atom above measured ones, but those of Pt's alloys with Cr or Fe (CrPt₃, FePt, FePt₃ and Fe₃Pt) lay about as far below.", "r²SCAN can give a metal moments that are too large, or that the real one lacks, and can choose the wrong order."], "values": {"formation_energy_eV_per_atom": 0.01, "energy_above_hull_meV_per_atom": 24, "cohesive_energy_eV_per_atom": 4.7, "band_gap_eV": 0.0, "states_at_fermi_level_per_eV_per_atom": 0.86, "unenhanced_sommerfeld_coefficient_mJ_per_K2_per_mol_of_atoms": 2.03, "density_g_per_cm3": 9.1, "volume_Å3_per_atom": 10.75, "magnetic_order": "ferromagnetic", "kind_of_order_is_decided_in_this_method": true, "net_moment_μB_per_formula_unit": 9.96, "dimensions_of_bonding": 3, "is_polar": false, "nearest_neighbours_Å": {"Co–Co": 2.47, "Co–Ni": 2.47}, "neighbours": {"Co1": "2 Ni at 2.47 Å and 10 Co at 2.48 Å [cuboctahedron]", "Co2": "10 Co (1 at 2.47 and 9 at 2.48 Å) and 2 Ni at 2.47 Å [cuboctahedron]", "Co3": "9 Co (1 at 2.47 and 8 at 2.48 Å) and 3 Ni at 2.48 Å [cuboctahedron]", "Ni": "12 Co (6 at 2.47 and 6 at 2.48 Å) [cuboctahedron]"}, "shortest_distances_of_other_pairs_Å": {"Ni–Ni": 3.5}, "lowest_mixture_of_other_formulas": [{"formula": "Co3Ni", "space_group": "P6_3/mmc", "share_of_atoms": 0.667, "formation_energy_eV_per_atom": -0.021, "structure_is_from": "the Materials Project"}, {"formula": "Co", "share_of_atoms": 0.333}], "energy_above_that_mixture_meV_per_atom": 24}, "structure": {"cell": {"a": 7.84, "b": 3.505, "c": 4.949, "beta": 108.5}, "sites": [["Co", "2a", 0, 0, 0], ["Co", "4i", 0.3332, 0, 0.1676], ["Co", "4i", 0.3334, 0, 0.6669], ["Ni", "2c", 0, 0, 0.5]], "relaxed_in": "r²SCAN", "before_relaxation": {"source": "a calculated one from the Alexandria database", "space_group": "C2/m", "cell": {"a": 7.849, "b": 3.535, "c": 4.965, "beta": 108.16}, "sites": [["Co", "2a", 0, 0, 0], ["Co", "4i", 0.3329, 0, 0.1672], ["Co", "4i", 0.3336, 0, 0.6674], ["Ni", "2c", 0, 0, 0.5]]}}, "notes_on_the_results": {"notes": ["Another structure of this formula, one from Alexandria in space group P-62m, lies 1 meV per atom below the crystal, which counts as a tie, and has nearly the same volume."]}, "run_times": {"relaxation_and_ground_state": ["The learned potential PET-OMat, first guess at the structure, which DFT may not use (6 atoms): 9 s on 4 vCPUs (Intel Xeon).", "r²SCAN single point, 3 runs (6 atoms): from 9 s (135 k-points, spin-polarised) to 25 s (800 k-points, spin-polarised, light settings) on 4 vCPUs (AMD EPYC), summing to 47 s.", "r²SCAN single point, 20 runs (spin-polarised): from 10 s (6 atoms, 810 k-points, light settings) to 32 s (12 atoms, 735 k-points) on 16 vCPUs (AMD EPYC), summing to 6.5 min.", "r²SCAN relaxation, 6 runs (spin-polarised): from 14 s (6 atoms, 576 k-points, 5 steps) to 71 s (12 atoms, 315 k-points, 9 steps) on 16 vCPUs (AMD EPYC), summing to 3.5 min.", "r²SCAN single point, 10 runs (spin-polarised, light settings): from 21 s to 2.4 min (both of those: 6 atoms, 810 k-points) on 16 vCPUs (AMD EPYC), summing to 12 min.", "r²SCAN relaxation (6 atoms, 576 k-points, spin-polarised, 2 steps): 50 s on 16 vCPUs (AMD EPYC).", "r²SCAN single point with band energies, 2 runs (6 atoms, 1,600 k-points, bands at 430 k-points, spin-polarised): 25 to 31 s each on 16 vCPUs (AMD EPYC).", "Together these used 6.4 vCPU-hours."]}}